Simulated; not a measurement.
{"material": "amorphous Sn₃₉Ga₂₂Zn₂₂Al₁₇ oxide", "nominal_atomic_percent": {"Al": 6.58, "Ga": 8.51, "O": 61.32, "Sn": 15.09, "Zn": 8.51}, "how_its_cells_were_made": "The learned potential PET-MAD-S 1.6 cooled 6 melts of about 100 atoms (starting temperature 3200 to 3600 K) at 70 to 80 K/ps, with its pressure corrected to DFT's, to 45% of their starting temperature, and then to 300 K in a few ps. VASP, in r²SCAN+rVV10 without spin, then relaxed each glass's atoms and volume at 0 K. Springs kept the hot anions from pairing. So fast a quench leaves more disorder than a real glass has, and the composition may really crystallise or unmix.", "cell": "Number 1 of 6. One cell's values scatter about the glass's.", "atoms_in_the_cell": {"Al": 7, "Ga": 9, "O": 62, "Sn": 15, "Zn": 8}, "structure": {"method": "A learned potential's quench, last relaxed in r²SCAN+rVV10 by our DFT code.", "cubic_cell_side_angstrom": 10.696, "positions_angstrom": {"Al": [[3.75, 10.06, 2.02], [2.27, 4.65, 10.39], [9.55, 6.89, 6.65], [2.79, 5.81, 5.85], [6.1, 6.78, 6.68], [7.6, 4.84, 8.15], [4.32, 4.68, 8.09]], "Ga": [[7.67, 2.78, 10.53], [7.77, 9.99, 10.49], [5.05, 5.05, 0.55], [10.51, 0.58, 6.38], [5.72, 8.25, 1.34], [4.64, 6.19, 3.67], [6.02, 9.01, 4.21], [0.1, 2.49, 9.05], [5.8, 0.99, 1.64]], "O": [[6.27, 0.07, 7.71], [7.92, 8.52, 1.19], [9.96, 7.1, 0.35], [6.02, 9.33, 10.51], [6.09, 6.61, 0.29], [9.04, 2.01, 9.3], [3.95, 0.31, 9.41], [0.41, 2.38, 7.2], [9.76, 5.78, 5.27], [1.3, 8.88, 1.63], [0.92, 1.75, 1.93], [8.28, 3.21, 4.45], [8.61, 3.67, 7.11], [6.21, 2.06, 6.05], [6.84, 7.95, 5.55], [0.93, 10.09, 5.18], [7.99, 6.35, 7.26], [8.37, 5.53, 2.27], [6.76, 3.22, 8.91], [6.4, 1.96, 3.03], [8.41, 5.17, 9.76], [2.72, 10.33, 3.4], [3.14, 4.98, 4.24], [5.88, 7.52, 3.06], [3.85, 8.62, 0.99], [1.48, 1.47, 9.72], [3.98, 5.85, 1.8], [1.31, 4.47, 5.98], [5.89, 5.27, 7.69], [1.15, 5.86, 2.3], [9.62, 10.37, 0.23], [5.89, 4.69, 3.81], [9.4, 8.6, 6.25], [1.93, 7.42, 6.05], [3.31, 8.9, 7.86], [2.93, 0.92, 6.81], [10.67, 4.02, 3.55], [2.33, 2.33, 4.23], [8.35, 9.27, 8.85], [6.33, 3.82, 0.92], [7.03, 1.0, 0.25], [8.66, 0.54, 6.7], [4.57, 9.67, 5.3], [0.76, 4.14, 9.63], [1.34, 8.9, 9.52], [3.98, 0.98, 1.36], [10.46, 1.72, 4.91], [7.46, 10.17, 4.68], [2.54, 3.7, 1.15], [2.13, 6.42, 10.32], [0.03, 6.75, 8.0], [0.4, 10.46, 7.84], [6.04, 8.09, 7.91], [5.52, 9.98, 2.49], [2.99, 5.78, 7.71], [3.15, 7.63, 3.52], [3.99, 4.42, 9.8], [9.94, 10.5, 2.92], [9.79, 7.85, 3.27], [3.98, 3.57, 6.74], [4.61, 6.38, 5.65], [8.72, 2.89, 1.37]], "Sn": [[2.45, 7.27, 1.56], [2.69, 8.96, 4.96], [7.35, 3.74, 2.73], [1.95, 7.4, 8.32], [7.6, 9.31, 6.93], [5.03, 9.48, 8.84], [7.58, 1.91, 7.64], [10.05, 8.87, 1.54], [1.93, 3.99, 3.01], [1.03, 0.72, 3.6], [10.08, 5.93, 3.27], [9.97, 3.69, 5.52], [8.05, 6.53, 0.52], [2.21, 10.63, 8.6], [2.24, 2.71, 6.23]], "Zn": [[4.83, 0.66, 6.3], [9.77, 1.31, 1.43], [7.5, 1.37, 4.56], [9.27, 9.32, 4.43], [10.21, 9.35, 9.13], [2.43, 1.78, 0.64], [5.46, 3.72, 5.36], [10.36, 5.74, 9.62]]}}, "density": {"method": "The volume that VASP's r²SCAN+rVV10 gave after the learned potential's quench.", "known_error": "It was 4% from the measured density (root mean square) in 45 oxide glasses and dense films.", "g_per_cm3": 5.58}, "thermal_conductivity": {"method": "Calculated by the harmonic theory of Allen and Feldman, in r²SCAN+rVV10 without spin, by our plane-wave PAW DFT code. That relaxed the cell's atoms again at its volume, to 0.003 eV/Å, and found its force constants by perturbation theory, at 500 eV and Γ. They were interpolated to 4×4×4 wavevectors, with the long-ranged forces of the Born charges. A mode's diffusivity sums its couplings to the others by the heat flux, and we gave that sum's delta function a Gaussian's standard deviation of 1.2 meV, which is four spacings of the lower half of the modes. The modes have Bose–Einstein statistics, and the structure is frozen at every temperature. Anharmonicity, the long free paths of sound waves, any electrons' heat and a film's interfaces are left out.", "known_error": "It usually reads low, and it failed its check on films. For about 55 bulk oxide glasses at room temperature, it gave a median 0.8 of the measured value, and 0.65 to 1.1 for eight in ten. About a quarter of those were measured as diffusivities, which we multiplied by our own heat capacities. For 19 oxide and nitride films the median was 0.8 too, but that range was 0.5 to 1.6, and it predicted the changes between one laboratory's films no better than assuming none. In–Zn and In–Ga–Zn oxides read 0.45 to 0.75, and no oxide of Hf or Zr could be checked. Other temperatures are nearly unchecked, and the cold values can be much lower still, as Si₃N₄'s was at 100 K.", "at_300_k_w_per_m_k": 0.847, "along_x_y_and_z_at_300_k_w_per_m_k": [0.842, 0.843, 0.856], "by_temperature_w_per_m_k": {"100 K": 0.442, "150 K": 0.601, "200 K": 0.712, "250 K": 0.791, "300 K": 0.847, "400 K": 0.917, "500 K": 0.955, "600 K": 0.978}}, "dielectric_response": {"method": "Perturbation theory in r²SCAN+rVV10 by our DFT code, on a shifted 2×2×2 mesh, with the ions' part from the harmonic modes at Γ. One soft mode can dominate that part in a cell.", "known_error": "These weren't themselves checked against measurements. In 356 oxide cells both constants were a median 2% above those of a method in VASP, whose static constant erred by about 25% against measured oxides. That one was 1.6 to 1.8 times too high for five of nine films with much La or Zr, and only 0.4 to 0.6 of the four highest measured constants, those of Nb₂O₅, SrTa₂O₆, LaLuO₃ and a bismuth borate.", "electronic_dielectric_constant": 3.78, "static_dielectric_constant": 12.8, "mean_born_charges_e": {"Al": 2.91, "Ga": 3.06, "O": -2.0, "Sn": 3.92, "Zn": 2.14}}, "run_times": ["r²SCAN+rVV10 relaxation, perturbation theory with a field and Allen–Feldman sums in our DFT code (101 atoms): 556 s on 16 vCPUs (AMD EPYC)."]}